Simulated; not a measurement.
{"formula": "Sr2YMnS5", "space_group": "Cmc2_1", "property": "magnetic ground state among collinear orders", "method": {"name": "r²SCAN", "program": "dft", "known_error": "On insulators without a U in our tests, it told rightly whether a magnet has a net moment or is an antiferromagnet in 124 of 135, missed measured ordered moments by 0.4 μB on average, and gave an order to 9 of 22 that really have none. Its competing phases and elements may have used one too. Put on one zero, their energies agreed within 0.13 meV per atom in nine of ten, but about one magnetic run in fifty ended in another state."}, "notes": ["The moments are spins alone, and a site's is that within a sphere whose radius is about 0.4 of its atom's shortest bond.", "A label such as S5 counts that element's sites, in the structure's order."], "caution": "Some of these results are doubtful; see the notes after them.", "structure": {"cell": {"a": 4.057, "b": 17.403, "c": 12.193}, "sites": [["Sr", "4a", 0, 0.1199, 0], ["Sr", "4a", 0, 0.1245, 0.3509], ["Y", "4a", 0, 0.1998, 0.6593], ["Mn", "4a", 0, 0.4468, 0.2518], ["S", "4a", 0, 0.0324, 0.6676], ["S", "4a", 0, 0.3038, 0.0125], ["S", "4a", 0, 0.3185, 0.3159], ["S", "4a", 0, 0.3497, 0.6748], ["S", "4a", 0, 0.4993, 0.9159]], "relaxed_in": "r²SCAN", "starting_structure": "a calculated one from the Alexandria database"}, "values": {"magnetic_order": "antiferromagnetic", "kind_of_order_is_decided_in_this_method": true, "net_moment_μB_per_formula_unit": 0.0, "site_moments_μB": {"Mn": [3.44, -3.44], "S5": [0.08, -0.08]}, "list_of_orders": [{"order": "parallel spins", "energy_meV_per_magnetic_atom": 0}, {"order": "spins opposed in none of the Mn–Mn pairs at 4.01 Å, none at 6.42 Å and all at 8.96 Å", "energy_meV_per_magnetic_atom": 6.9}, {"order": "spins opposed in none of the Mn–Mn pairs at 4.01 Å, 1/4 at 6.42 Å and all at 8.96 Å", "energy_meV_per_magnetic_atom": 14.7}, {"order": "spins opposed in none of the Mn–Mn pairs at 4.01 Å, half at 6.42 Å and none at 8.96 Å", "energy_meV_per_magnetic_atom": 18.8}, {"order": "the ground state's order (spins opposed in all of the Mn–Mn pairs at 4.01 Å, all at 6.42 Å and half at 8.96 Å)", "energy_meV_per_magnetic_atom": 29}]}, "ground_state": {"method": "r²SCAN", "program": "dft", "energy_above_hull_meV_per_atom": 60}, "notes_on_the_results": {"notes": ["By their coarse meshes of k-points, the list's energies can be several meV off.", "Spins are opposed in all of the Mn–Mn pairs at 4.06 Å. The spins form alternating (112) layers, 3.3 Å apart.", "This is the lowest state found from ten collinear starts. The list's distances and energies, per Mn, are from rougher runs with fewer k-points, on the structure relaxed from parallel spins. With the two compared states relaxed and with the full k-points, this state lies 4.5 meV per Mn below parallel spins. The list leaves out further states, from +22 up.", "This order ends lower than in the list, after a relaxation that strains the crystal by up to 1.3% and shifts atoms by up to 0.14 Å.", "Calculated moments can open a gap as narrow as this crystal's in one that is really a metal, as r²SCAN's do in TaSe₂, though a real gap may also be wider."]}}